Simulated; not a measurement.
{"formula": "Ga3AlO6", "space_group": "R-3", "property": "lattice thermal conductivity", "of": {"temperature_K": 600}, "method": {"name": "the phonons' Boltzmann equation with three-phonon, four-phonon and isotope scattering, and wave-like tunnelling between branches, on forces from r²SCAN", "program": "The DFT code, phono3py 4.13 and FourPhonon 1.3, with our own scripts for the force constants", "known_error": "In our test of r²SCAN near 300 K on 44 crystals that are bonded in three dimensions, it lay typically 13% above single crystals' measured values and 50% above polycrystals', and one in ten was off by a factor of 2."}, "notes": ["The conductivity is the ordered model's. Scattering by disorder is left out, so the disordered alloy's may be several times lower, above all where it mixes unlike masses.", "The conductivity is a mean over directions, for the perfect lattice as it is at 0 K, whether or not that survives to this temperature.", "The force constants were fitted to the forces in 70 randomly displaced supercells, with Born charges found by perturbation theory with r²SCAN.", "The strongest bonds set the cubic forces' share, which says little of a loosely held atom.", "The carriers' medians are weighted by the heat that each mode carries, and that of the free path needn't be the product of the other two. These medians follow whichever modes still carry the heat, so more scattering can raise them.", "Branches are counted from the lowest at each wavevector.", "The phonons' mesh has 441 wavevectors, and a listed mode's share of the heat is that of all its equivalent wavevectors together. The modes nearest Γ also stand for the longer waves that the mesh misses, so their shares, and those of the lowest frequencies, depend on the mesh.", "Tunnelling between branches is in the conductivity, and is left out of the shares of the heat and of the medians. Tunnelling isn't calculated again for any figure in grains, with one isotope or without four-phonon scattering.", "The grains' walls are taken to scatter every phonon.", "Wavevectors q are in the reciprocal axes of the conventional cell.", "The remaining notes are on the crystal's structure and ground state.", "The gap in r²SCAN is typically 20 to 30% too narrow, by our tests."], "values": {"conductivity_W_per_m_K": 6.0, "conductivity_by_axis_W_per_m_K": {"a": 5.6, "b": 5.6, "c": 6.8}, "isotopically_pure_conductivity_W_per_m_K": 6.0, "conductivity_in_100_nm_grains_W_per_m_K": 4.4, "lattice_thermal_diffusivity_mm2_per_s": 1.5, "isochoric_heat_capacity_MJ_per_m3_K": 4.03, "heat_carriers": {"median_free_path_nm": 33, "median_speed_km_per_s": 4.4, "median_lifetime_ps": 6.3, "percent_of_heat_capacity_that_carries_half_the_heat": 0.34}, "frequency_below_which_heat_is_carried_cm-1": {"50%": 94, "90%": 208}, "percent_of_heat_by_frequency_cm-1": {"0 to 50": 16, "50 to 100": 44, "100 to 150": 25, "150 to 200": 5, "200 to 250": 3, "250 to 300": 2, "300 to 350": 1, "over 350": 5}, "percent_of_heat_by_branch": {"1": 16, "2": 27, "3": 32, "4": 4, "5": 6, "6": 1, "7 to 60": 14}, "modes_that_carry_the_most_heat": [{"branch": 3, "at": "q = (0, 0, 1/3)", "equivalent_wavevectors": 2, "frequency_cm-1": 34, "speed_km_per_s": 8.2, "lifetime_ps": 120, "percent_of_heat": 9.8}, {"branch": 3, "at": "q = (1/7, 0, 0)", "equivalent_wavevectors": 6, "frequency_cm-1": 94, "speed_km_per_s": 8.1, "lifetime_ps": 7.2, "percent_of_heat": 6.3}, {"branch": 3, "at": "q = (0, 1/7, 1/3)", "equivalent_wavevectors": 6, "frequency_cm-1": 100, "speed_km_per_s": 8.1, "lifetime_ps": 6.3, "percent_of_heat": 4.8}, {"branch": 2, "at": "q = (1/7, 0, 0)", "equivalent_wavevectors": 6, "frequency_cm-1": 51, "speed_km_per_s": 4.5, "lifetime_ps": 13, "percent_of_heat": 3.5}, {"branch": 2, "at": "q = (1/7, 0, 1/3)", "equivalent_wavevectors": 6, "frequency_cm-1": 56, "speed_km_per_s": 4.7, "lifetime_ps": 12, "percent_of_heat": 3.2}, {"branch": 3, "at": "q = (1/7, 0, 1/3)", "equivalent_wavevectors": 6, "frequency_cm-1": 95, "speed_km_per_s": 7.7, "lifetime_ps": 4.5, "percent_of_heat": 3.1}, {"branch": 3, "at": "q = (0, 0, 2/3)", "equivalent_wavevectors": 2, "frequency_cm-1": 68, "speed_km_per_s": 8.0, "lifetime_ps": 27, "percent_of_heat": 2.8}, {"branch": 2, "at": "q = (0, 1/7, 2/3)", "equivalent_wavevectors": 6, "frequency_cm-1": 63, "speed_km_per_s": 4.5, "lifetime_ps": 13, "percent_of_heat": 2.4}], "heat_capacity_weighted_anharmonic_linewidth_percent_of_frequency": 3.7, "cubic_forces_at_classical_thermal_displacements_percent_of_harmonic": 17, "four_phonon_percent_of_heat_carrying_phonons_scattering": 8, "tunnelling_percent_of_conductivity": 17}, "structure": {"cell": {"a": 4.929, "c": 26.675}, "sites": [["Ga", "6c", 0, 0, 0.0737], ["Ga", "6c", 0, 0, 0.1784], ["Ga", "6c", 0, 0, 0.3213], ["Al", "6c", 0, 0, 0.4258], ["O", "18f", 0.001, 0.2994, 0.3759], ["O", "18f", 0.0109, 0.6955, 0.1246]], "relaxed_in": "r²SCAN", "starting_structure": "an ordered model of a disordered alloy, made by putting other elements into a structure from the Materials Project or the Crystallography Open Database and relaxing it with the learned potential PET-OMat"}, "ground_state": {"method": "r²SCAN", "program": "dft", "energy_above_hull_meV_per_atom": 21, "magnetic_order": "none"}, "notes_on_the_results": {"notes": ["The conductivity would be 8% higher without four-phonon scattering, and unchanged in the relaxation-time approximation.", "Our own correction for the longest sound waves, which phono3py's mesh samples poorly, gives 5% of the conductivity.", "A separate calculation of its harmonic spectrum, by frozen waves, found no imaginary mode at its own wavevectors."]}, "run_times": {"this_property": ["Drawing of randomly displaced supercells: 2 s on 4 vCPUs (Intel Xeon).", "r²SCAN single point, 58 runs: from 9 s (100 atoms, 4 k-points) to 20 s (100 atoms, 2×2×2 k-mesh) on 16 vCPUs (AMD EPYC), summing to 12 min.", "r²SCAN single point, 16 runs: from 14 s (60 atoms, 6 k-points) to 27 s (60 atoms, 2×2×2 k-mesh) on 4 vCPUs (AMD EPYC), summing to 5.6 min.", "r²SCAN DFPT permittivity and Born charges with their ground state (20 atoms, 50 k-points, 50-point k-mesh for the density and further k-points of its own for the field's response): 14 s on 16 vCPUs (AMD EPYC).", "phono3py and FourPhonon, phonon Boltzmann transport with three-phonon scattering and randomly sampled four-phonon processes, after a fit of force constants to given forces (20 atoms, 441 three-phonon q-points): 7.2 min on 16 vCPUs (Intel Xeon).", "Together these used 5.5 vCPU-hours."]}}